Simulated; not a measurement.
{"formula": "Au3GaAl", "space_group": "Pmmn", "property": "optical response and colour of a metal", "method": {"name": "r²SCAN", "program": "dft", "known_error": "In our tests on 21 metals, its reflectance near 633 nm missed the measured one by 4 percentage points in the median, but by 19 to 28 in copper, TiN and AuAl₂, and in an earlier test by 38 in VN."}, "notes": ["The spectrum is that of independent particles, without local fields or spin–orbit coupling. The free electrons' damping isn't calculated, but taken as 0.1 eV. The transitions between bands are smeared by 0.1 eV, and their lifetimes, which would smooth peaks and dips, are left out.", "A reflectance is a flat surface's at normal incidence, and the colour is that of its mirror reflection in daylight. They and ε are means over polarisations. The film is free-standing and has that mean ε, and the sunlight is AM1.5G. The sphere is far smaller than the wavelength, and a value for a range is a mean over photon energy.", "r²SCAN puts the filled d bands of Au too high, so any transitions from them begin too low, in a true metal by some tenths of an eV.", "The lowest plasmon is taken as the first energy at which ε₁ rises through zero with an ε₂ under 2, or under 5 if that zero is sharp. The strongest peak of energy loss can lie far higher. Over 8 eV ε₁ often grazes zero, so the plasmon can be many eV wide, and another zero could have counted. Its energy hasn't been tested against measurement."], "values": {"unscreened_plasma_energy_of_free_electrons_eV": 6.43, "least_unscreened_plasma_energy_over_polarisations_eV": 5.53, "polarisation_of_plasmon_and_onset": "along a", "lowest_plasmon_eV": 13.52, "interband_onset_eV": null, "reflectance_percent": {"450 nm": 66, "550 nm": 71, "633 nm": 71, "650 nm": 71}, "permittivity_at_633_nm": {"ε1": -16, "ε2": 25}, "interband_ε2": {"0.5 eV": 66, "0.75 eV": 48, "1 eV": 38, "1.25 eV": 34, "1.5 eV": 33, "2 eV": 24, "3 eV": 11, "5 eV": 4.5}, "plasmonic_quality_−ε1/ε2_at_633_nm": 0.64, "colour_CIELAB": {"L*": 88, "a*": -1, "b*": 4, "C*": 4}, "sunlight_absorbed_by_an_opaque_piece_percent": 28, "daylight_through_a_10_nm_film_percent": 19, "width_of_hyperbolic_range_eV": 0.0, "absorption_of_a_small_sphere_in_water_um2_per_um3": {"400 to 700 nm": 14, "700 to 1350 nm": 3.4}, "mean_interband_ε2_from_800_to_2500_nm": 42}, "structure": {"origin_choice": 2, "cell": {"a": 4.126, "b": 5.478, "c": 7.897}, "sites": [["Au", "2a", 0.25, 0.25, 0.0838], ["Au", "4e", 0.25, 0.0004, 0.7013], ["Ga", "2b", 0.25, 0.75, 0.1278], ["Al", "2a", 0.25, 0.25, 0.4269]], "relaxed_in": "r²SCAN", "starting_structure": "a calculated one from the Alexandria database"}, "ground_state": {"method": "r²SCAN", "program": "dft", "energy_above_hull_meV_per_atom": 56, "magnetic_order": "none"}, "notes_on_the_results": {"notes": ["The free electrons' plasma energy is 6.43 eV (7.3 along a, 6.3 along b and 5.5 along c). The plasmon is given for light polarised along a, where the crystal conducts best. That polarisation's ε₁ first rises through zero at 11.58 eV, but with an ε₂ of 2.1 that is too damped to count as a plasmon. With such a loss a zero counts only if its width is under a fifth of its energy, and this one's width is more than that energy. The lowest zero that is sharp, or has little loss, is the plasmon at 13.52 eV.", "For light polarised along a, the ε₂ of the transitions between bands is already over 1 at 0.3 eV, the lowest energy that is looked at, so no onset is given. A clear window, in which it stays under 1 just above the plasmon, is looked for only where the plasmon lies under 5 eV.", "At 633 nm, depending on the polarisation, it reflects 71% along a, 76% along b and 68% along c, a contrast of 8 points.", "The absorption of a small sphere of it in water has no strong, clear peak between 0.5 and 5 eV, but rises to 108 μm² per μm³ by 5 eV. The sphere's plasmon needs ε₁ near −3.5 and a small ε₂.", "From 1.48 eV to 1.54 eV, ε₁ is negative for one polarisation and positive for another. But to count as hyperbolic it has to be larger in size than ε₂ in both, and no such range is 0.05 eV wide. Within that stretch it comes nearest at 1.52 eV, where ε is −15 + 32i along a, −26 + 36i along b and 0.35 + 36i along c."]}, "run_times": {"this_property": ["r²SCAN single point with independent-particle optics (10 atoms, 336 k-points, 168-point k-mesh for the optics, 129 bands, k·p interpolation between the k-points): 96 s on 4 vCPUs (AMD EPYC)."]}}